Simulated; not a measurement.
{"formula": "AgPd2Se3", "space_group": "P-3m1", "property": "Bader charges", "method": {"name": "r²SCAN, with Bader's analysis of the density", "program": "our DFT code", "known_error": "In our tests on over 100 crystals, our DFT code's and VASP's mean charges of an element differed by 0.01 e in the median, and by about 0.3 e at most, in perchlorates, where our DFT code's match a calculation with all the electrons."}, "notes": ["Sites are numbered by element in the order of the structure's list, and are given only where an element's atoms differ by 0.05 e or more.", "A Bader charge is not an oxidation state: in a salt it's usually smaller, and in an alloy it also counts how the atoms share the space.", "Our own script averages the atoms' charges, and gives any maximum of the density on a bond between two like atoms of a non-metal or metalloid to those atoms.", "Electrons between the atoms, as in an electride, count as an atom's unless the density has a maximum there.", "The remaining notes are on the crystal's structure and ground state.", "r²SCAN puts Cu's and Ag's filled d levels too high, so such a compound's gap is typically 0.6 to 1.1 eV too narrow, and can close."], "values": {"mean_charges_e": {"Ag": 0.36, "Pd": 0.18, "Se": -0.24}, "charges_of_unlike_sites_e": {"Pd1": 0.32, "Pd2": 0.13}, "mean_basin_volumes_Å3": {"Ag": 20.2, "Pd": 16.9, "Se": 23.1}}, "structure": {"cell": {"a": 7.376, "c": 5.226}, "sites": [["Ag", "2d", "1/3", "2/3", 0.359], ["Pd", "1a", 0, 0, 0], ["Pd", "3e", 0.5, 0, 0], ["Se", "6i", 0.1737, 0.8263, 0.7555]], "relaxed_in": "r²SCAN", "starting_structure": "a calculated one from the Open Quantum Materials Database"}, "ground_state": {"method": "r²SCAN", "program": "our DFT code", "energy_above_hull_meV_per_atom": 2, "magnetic_order": "none"}, "run_times": {"this_property": ["Our DFT code, r²SCAN single point with Bader charges (12 atoms, 480 k-points): 45 s on 4 vCPUs (Intel Xeon)."]}}